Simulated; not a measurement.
{"formula": "AgAuNb2S4", "space_group": "P-3m1", "property": "Mössbauer parameters", "of": {"nucleus": "197Au"}, "method": {"name": "r²SCAN", "program": "dft", "known_error": "Those of linear gold(I) were 11 to 38% too small, and those of square-planar gold(III) up to 1.9 mm/s off, most of all where the measured one is near zero."}, "notes": ["Spin–orbit coupling is left out, which can move the gradients at and beside Au. In our tests it moved some heavy elements' by next to nothing, and Bi's in Bi₂Se₃ by over half.", "The remaining notes are on the crystal's structure and ground state.", "r²SCAN puts Cu's and Ag's filled d levels too high, so such a compound's gap is typically 0.6 to 1.1 eV too narrow, and can close."], "values": {"sites": {"Au": {"isomer_shift_mm_per_s": null, "quadrupole_splitting_mm_per_s": -4.32, "Vzz_1e21_V_per_m2": -40.7, "asymmetry": 0, "Vzz_axis": "along c (towards a neighbouring S)"}}}, "structure": {"cell": {"a": 3.35, "c": 15.596}, "sites": [["Ag", "1a", 0, 0, 0], ["Au", "1b", 0, 0, 0.5], ["Nb", "2d", "1/3", "2/3", 0.2524], ["S", "2c", 0, 0, 0.1534], ["S", "2c", 0, 0, 0.3512]], "relaxed_in": "r²SCAN", "starting_structure": "a calculated one from the Open Quantum Materials Database"}, "ground_state": {"method": "r²SCAN", "program": "dft", "energy_above_hull_meV_per_atom": 0, "magnetic_order": "none"}, "notes_on_the_results": {"notes": ["The parameters are for atoms at rest. Velocities are for the γ ray of 77.3 keV. The splitting has the sign of eQVzz, for the ground level's tabulated quadrupole moment Q of +547 mb (Stone, IAEA, INDC(NDS)-0833, 2021).", "At Au the isomer shift comes out as +1.54 mm/s.", "By Löwdin's projections in the DFT code, Au's d orbitals hold 9.68 electrons, and dxy + dx²−y² − (dxz + dyz)/2 − dz² is +0.24, with z along the axis of Vzz. These counts move charge from anions to cations, so they compare only between sites with like neighbours, and to about 0.03 electron. A positive imbalance makes Vzz more positive, but uneven p orbitals, which aren't counted, often outweigh it.", "The isomer shift is against a source in Pt, from the density at the nucleus by a straight line that is fitted to the measured shifts of 12 sites. It misses those by nearly a fifth of their range, so the shift isn't given as a value."]}, "run_times": {"this_property": ["r²SCAN single point with electric field gradients (8 atoms, 3,042 k-points): 85 s on 4 vCPUs (Intel Xeon).", "r²SCAN single point with electric field gradients on a coarser k-mesh as a check (8 atoms, 1,444 k-points): 21 s on 4 vCPUs (Intel Xeon).", "r²SCAN single point (8 atoms, 900 k-points): 20 s on 4 vCPUs (AMD EPYC).", "Together these used 8.4 vCPU-minutes."]}}